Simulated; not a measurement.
{"formula": "Sc2ZrOs3Si3", "space_group": "Amm2", "property": "orbital make-up of the electronic states", "method": {"name": "r²SCAN, with Löwdin's projections of the states", "program": "our DFT code", "known_error": "In our tests on 61 crystals, our DFT code and VASP agreed within 0.05 eV on a centre and 1 point on a share nine times in ten, but another choice of orbitals often changes a share by 10 to 60% of itself, and typically moves a centre by 0.1 eV, or by 0.3 for an early metal's d and 0.7 for a metal's p."}, "notes": ["Our DFT code projects the states on free atoms' orbitals, made orthogonal by Löwdin's method, and our own script averages over energy, so counts and shares are approximate.", "A shell's centre is the mean energy of the middle 80% of its filled states, over all its element's atoms, and its marks are the means around their 10% and 90% points. Its count includes its share of the bonds, so a formally empty shell has one too.", "Energies are from the Fermi level, and states are counted down to −12 eV, or −17 for Sc 3d, Zr 4d and Si 3p. A shell may have gaps between its marks, so its centre is a mean and needn't be a level. Weight in a distant band can pull a mark far out, and the centre too.", "Densities of states are of both spins, and are converged to about 5%, except beside narrow peaks and in dips. Those at the Fermi level are averaged over about 0.1 eV, so beside a steep edge they take in its tail.", "The rest of the states lies in shells that aren't named, such as most elements' outer s, or in no orbital, as between the atoms. Most metals' empty p shells aren't projected on, so their neighbours' counts and shares take in part of that weight.", "The d shell of Sc is wide enough to take in part of the neighbours' states, so its weight in the filled states and at the Fermi level can be too high.", "These states are calculated without spin–orbit coupling, which would split Os 5d."], "caution": "The crystal's structure or ground state is in some doubt; see the notes after the results.", "structure": {"cell": {"a": 3.469, "b": 11.791, "c": 6.835}, "sites": [["Sc", "4d", 0, 0.2025, 0], ["Zr", "2a", 0, 0, 0.3871], ["Os", "2b", 0.5, 0, 0.0462], ["Os", "4e", 0.5, 0.1246, 0.6696], ["Si", "2a", 0, 0, 0.7967], ["Si", "4e", 0.5, 0.1694, 0.2954]], "relaxed_in": "r²SCAN", "starting_structure": "a calculated one from the Open Quantum Materials Database"}, "values": {"filled_shells": {"Sc 3d": {"electrons_per_atom": 2.0, "centre_eV": -2.63, "lower_mark_eV": -6.6, "upper_mark_eV": -0.8}, "Zr 4d": {"electrons_per_atom": 3.1, "centre_eV": -3.06, "lower_mark_eV": -6.9, "upper_mark_eV": -0.9}, "Os 5d": {"electrons_per_atom": 7.1, "centre_eV": -3.02, "lower_mark_eV": -5.6, "upper_mark_eV": -1.3}, "Si 3p": {"electrons_per_atom": 3.0, "centre_eV": -3.89, "lower_mark_eV": -6.3, "upper_mark_eV": -1.3}}, "states_at_the_fermi_level_per_eV_per_atom": 0.24, "mean_states_per_eV_per_atom_in_ranges_from_the_fermi_level": {"−1.5 to 0 eV": 0.46, "−0.3 to 0 eV": 0.26, "0 to 0.3 eV": 0.26, "0 to 1.5 eV": 0.54}, "shares_at_the_fermi_level_percent": {"Os 5d": 52, "Sc 3d": 15, "Si 3p": 13, "Zr 4d": 11, "the rest": 9}, "states_at_the_fermi_level_per_eV_per_atom_of_its_element": {"Sc 3d": 0.17, "Zr 4d": 0.25, "Os 5d": 0.38, "Si 3p": 0.092}}, "ground_state": {"method": "r²SCAN", "program": "our DFT code", "energy_above_hull_meV_per_atom": 6, "magnetic_order": "ferrimagnetic", "kind_of_order_is_decided_in_this_method": false}, "notes_on_the_results": {"notes": ["Within 1.5 eV of the Fermi level the density of states, per eV and atom and averaged over about 0.1 eV, is highest (1.12) at +1.10 eV. It stays above half of that from +0.88 to +1.43 eV. Within 1.5 eV of the Fermi level it is lowest (0.22) at −0.60 eV.", "The remaining notes are on the crystal's structure and ground state.", "The magnetic order is undecided, since the lowest states are too close to rank with confidence. DFT often gives a metal weak moments that the real one lacks, so this one's may not be real."]}, "run_times": {"this_property": ["Our DFT code, r²SCAN single point with density of states, 2 runs (9 atoms, 2,299-point k-mesh for the density of states, spin-polarised): 92 s (360 k-points) and 3.5 min (1,215 k-points) on 16 vCPUs (Intel Xeon)."]}}